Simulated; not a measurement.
{"formula": "Mg2SiO4", "space_group": "Imma", "property": "point defect", "of": {"defect": "interstitial H"}, "method": {"name": "HSE06 supercell at one k-point, with the atoms held where r²SCAN left them after a search in PBEsol, and corrected for its size", "program": "VASP 6.6.1, with our DFT code for the band gap and the permittivities, and pydefect 0.10.1 for the correction", "known_error": "Hydrogen's levels were 0.09 eV from measured ones on average in eight semiconductors, though in wide gaps it came out deep where a shallow state is also seen."}, "notes": ["Charges from +1 to −1 were calculated, in a supercell of 112 atoms whose images lie 10.0 Å apart. There, at one mean-value k-point, away from Γ, VASP relaxed eleven defect structures with PBEsol, and then, with r²SCAN, the best at each charge that the defect held. A relaxation stops, often at its first step in the second functional, once it is predicted to gain under 4 meV more in the first or 8 meV in the second, and that gain is counted. One that runs out of steps may have up to 50 meV left. The size correction (after Kumagai and Oba) uses a static permittivity of 7.4 to 7.9 by axis.", "Only its likeliest places were calculated, so a lower one may have been missed. Only the nearest neighbours are listed, so longer bonds may be left out.", "The remaining notes are on the crystal's structure and ground state.", "The measured crystal that matches it was made under high pressure, and may be only metastable at normal pressure.", "A real form can lie above another if it is made at high pressure or temperature. DFT can also misrank two forms, as r²SCAN puts rutile above anatase, and hcp Co above bcc.", "The gap in r²SCAN is typically 20 to 30% too narrow, by our tests."], "caution": "Some of these results are doubtful; see the notes after them.", "structure": {"cell": {"a": 5.7, "b": 11.439, "c": 8.248}, "sites": [["Mg", "4a", 0, 0, 0], ["Mg", "4e", 0, 0.25, 0.0289], ["Mg", "8g", 0.25, 0.6275, 0.25], ["Si", "8h", 0, 0.1198, 0.3831], ["O", "4e", 0, 0.25, 0.2828], ["O", "4e", 0, 0.25, 0.7826], ["O", "8h", 0, 0.0098, 0.2553], ["O", "16j", 0.239, 0.1227, 0.4926]], "relaxed_in": "r²SCAN", "starting_structure": "a measured one from the Crystallography Open Database"}, "values": {"host_band_gap_eV": 6.63, "stable_charges": [1, -1], "transition_levels": [{"charges": "+1/-1", "above_valence_band_eV": 4.65, "below_conduction_band_eV": 1.98}]}, "ground_state": {"method": "r²SCAN", "program": "our DFT code", "energy_above_hull_meV_per_atom": 38, "magnetic_order": "none"}, "notes_on_the_results": {"notes": ["VASP then ran HSE06 on four of the defect's structures and on the perfect cell, with the atoms held. Those are the states that were stable in r²SCAN or might become so, and the hybrid hasn't tested any other charge. The valence-band top is the perfect cell's highest level, moved by r²SCAN's step from its k-point to the true top, and the gap of 6.6 eV is HSE06's by our DFT code.", "As the Fermi level rises through the gap, the defect's charge goes from +1 to −1. (+1/−1) lies 4.65 eV above the valence-band top and 1.98 eV below the conduction-band bottom. It takes more than one electron at once (negative U), and there the charge 0 lies 1.78 eV higher.", "Counting from the valence-band top, the study from r²SCAN's energies, in the same gap, has (+1/−1) at 4.62 eV.", "At a charge of +1, it has 1 O at 0.99 Å. At a charge of −1, it has 2 Si at 1.51 Å.", "HSE06 often makes so wide a gap too narrow, by a few tenths of an eV or, in the widest, by over 2 eV, so levels may lie further from one edge or both than is given, and one just inside the true gap may be missed.", "The remaining notes are on the crystal's structure and ground state.", "The crystal lies 38 meV per atom above another structure of this formula, a measured one (COD 9014297) in space group Pnma."]}, "run_times": {"this_property": ["Our DFT code, r²SCAN single point (28 atoms, 32 k-points): 9 s on 4 vCPUs (Intel Xeon 6975P-C).", "Our DFT code, HSE06 single point (28 atoms, 32 k-points): 71 s on 16 vCPUs (AMD EPYC).", "Our DFT code, r²SCAN single point with band energies (28 atoms, 75 k-points, bands at 4 k-points): 12 s on 4 vCPUs (Intel Xeon 6975P-C).", "Our DFT code, r²SCAN DFPT Γ-point phonons, permittivity and Born charges with their ground state (28 atoms, 32 k-points, further k-points of its own for the field's response): 82 s on 4 vCPUs (AMD EPYC 9R05).", "pydefect, finite-size charge corrections, 16 runs: 2 to 5 s each on 4 vCPUs (Intel Xeon), summing to 35 s.", "Its runs, timed or not, include those on the perfect crystal, and the semilocal search for the defect's structures."]}}